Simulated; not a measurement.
{"formula": "In(OH)3", "space_group": "R-3", "property": "relaxed structure and ground state", "method": {"name": "vdW-DF-cx", "program": "VASP 6.6.1", "in_general": "The crystal is relaxed with density functional theory in VASP, a plane-wave PAW code, using vdW-DF-cx, a nonlocal van der Waals functional, with spin. DFT starts from a learned potential's guess (PET-MAD or PET-OMat) where that lies near the starting structure, and from the starting structure too where the guess goes far. A few collinear magnetic orders are tried wherever a moment survives, and the relaxation keeps the starting symmetry unless such an order lowers it. All this is at 0 K, for perfectly ordered crystals, without zero-point energy, spin–orbit coupling or a Hubbard U. VASP gives the energies, forces and stresses, and our own optimiser moves the atoms and the cell, with the stress corrected for the finite cutoff.", "caveats": ["The real crystal is cubic, with each H in one of two places at random. This is an ordered model of it."]}, "structure": {"cell": {"a": 11.291, "c": 6.842}, "sites": [["In", "3a", 0, 0, 0], ["In", "9e", 0.5, 0, 0], ["O", "18f", 0.0048, 0.1639, 0.174], ["O", "18f", 0.0546, 0.2735, 0.6077], ["H", "18f", 0.0265, 0.6003, 0.6465], ["H", "18f", 0.0775, 0.8811, 0.7369]], "relaxed_in": "vdW-DF-cx", "starting_structure": "a calculated one from the Materials Project", "before_relaxation": {"space_group": "R-3", "cell": {"a": 11.299, "c": 6.842}, "sites": [["In", "3a", 0, 0, 0], ["In", "9e", 0.5, 0, 0], ["O", "18f", 0.0059, 0.1628, 0.1761], ["O", "18f", 0.0541, 0.2744, 0.6059], ["H", "18f", 0.0256, 0.6002, 0.6485], ["H", "18f", 0.0758, 0.8808, 0.7379]]}}, "values": {"volume_Å3_per_atom": 8.99, "density_g_per_cm3": 4.38, "formation_energy_eV_per_atom": -1.283, "band_gap_eV": 2.9, "least_direct_gap_eV": 3.0, "magnetic_order": "none"}, "notes_on_the_results": {"notes": ["Relaxed In(OH)₃: space group R-3, 28 atoms in the primitive cell, 8.99 Å³ per atom, 4.38 g/cm³", "Neighbours: In1 has 6 O at 2.18 Å [InO₆ octahedron]. In2 has 6 O (4 at 2.17 and 2 at 2.20 Å) [InO₆ octahedron, angles 86 to 94°]. O1 has 1 H at 1.01 Å and 2 In at 2.17 and 2.18 Å (In–O–In 133°). O2 has 1 H at 1.00 Å and 2 In at 2.17 and 2.20 Å (In–O–In 131°). H1 has 1 O at 1.00 Å, and faces 1 O at 1.79 Å (O–H···O 175°). H2 has 1 O at 1.01 Å, and faces 1 O at 1.64 Å (O–H···O 173°). The shortest In–In distance is 3.98 Å.", "Formation energy: −1.283 eV per atom, from tetragonal In (space group I4/mmm), O₂ molecules and H₂ molecules.", "Magnetism: no moments survive from a start with parallel spins.", "Band gap (vdW-DF-cx): 2.90 eV, indirect, from the zone-boundary point k = (0, 1, 0.5) to Γ. The least direct gap is 3.00 eV, at Γ. Here k is in the reciprocal axes of the conventional cell."]}, "run_times": {"this_calculation": ["The learned potential PET-MAD, first guess at the structure, which DFT may not use (28 atoms): 15 s on 4 vCPUs (AMD EPYC).", "VASP, vdW-DF-cx single point, 2 runs (28 atoms): 53 s (3×3×3 k-mesh, spin-polarised, light settings) and 2.7 min (5×5×5 k-mesh) on 32 vCPUs (AMD EPYC).", "The learned potential PET-OMat, finite-difference Hessian to precondition DFT's relaxation (28 atoms): 10 s on 4 vCPUs (Intel Xeon).", "VASP, vdW-DF-cx relaxation (28 atoms, 3×3×3 k-mesh, 4 steps): 3.2 min on 32 vCPUs (AMD EPYC).", "VASP, vdW-DF-cx single point with band energies (28 atoms, 32 k-points, bands at 47 k-points): 3.1 min on 32 vCPUs (Intel Xeon).", "Together these used 5.3 vCPU-hours."]}}